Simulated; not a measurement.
{"formula": "ZrIr4Zn2Sn", "space_group": "P4/mmm", "property": "Mössbauer parameters", "of": {"nucleus": "193Ir"}, "method": {"name": "r²SCAN", "program": "dft", "known_error": "These runs use's own PAW data, which differ from the ground state's."}, "notes": ["Spin–orbit coupling is left out, which can move the gradients at and beside Ir and Sn. In our tests it moved some heavy elements' by next to nothing, and Bi's in Bi₂Se₃ by over half."], "values": {"sites": {"Ir": {"isomer_shift_mm_per_s": -0.52, "quadrupole_splitting_mm_per_s": 2.35, "Vzz_1e21_V_per_m2": 15.2, "asymmetry": 0.11, "Vzz_axis": "along c"}}}, "structure": {"cell": {"a": 4.241, "c": 6.864}, "sites": [["Zr", "1a", 0, 0, 0], ["Ir", "4i", 0, 0.5, 0.2558], ["Zn", "1b", 0, 0, 0.5], ["Zn", "1c", 0.5, 0.5, 0], ["Sn", "1d", 0.5, 0.5, 0.5]], "relaxed_in": "r²SCAN", "starting_structure": "a calculated one from the Open Quantum Materials Database"}, "ground_state": {"method": "r²SCAN", "program": "dft", "energy_above_hull_meV_per_atom": 61, "magnetic_order": "none"}, "notes_on_the_results": {"notes": ["The parameters are for atoms at rest. Velocities are for the γ ray of 73 keV. The splitting has the sign of eQVzz, for the ground level's tabulated quadrupole moment Q of +751 mb (Stone, IAEA, INDC(NDS)-0833, 2021).", "By Löwdin's projections in the DFT code, Ir's d orbitals hold 8.28 electrons, and dxy + dx²−y² − (dxz + dyz)/2 − dz² is −0.08, with z along the axis of Vzz. These counts move charge from anions to cations, so they compare only between sites with like neighbours, and to about 0.03 electron. A positive imbalance makes Vzz more positive, but uneven p orbitals, which aren't counted, often outweigh it.", "The isomer shift is against Ir metal, from the density at the nucleus by a straight line that is fitted to the measured shifts of 7 sites. So few sites make the known error itself unsure, and five of them are complex ions, which we calculated in salts of our own choice."]}, "run_times": {"this_property": ["r²SCAN single point with electric field gradients (8 atoms, 3,136 k-points): 71 s on 4 vCPUs (Intel Xeon).", "r²SCAN single point with electric field gradients on a coarser k-mesh as a check (8 atoms, 1,452 k-points): 35 s on 4 vCPUs (Intel Xeon).", "r²SCAN single point (8 atoms, 720 k-points): 25 s on 4 vCPUs (AMD EPYC).", "Together these used 8.7 vCPU-minutes."]}}